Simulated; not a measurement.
{"formula": "C10H20O2", "space_group": "P2_1", "property": "electric field gradients and quadrupole couplings", "method": {"name": "r²SCAN+rVV10", "program": "dft", "known_error": "In our tests on 74 crystals, 83 quadrupole couplings of various elements lay typically 10% from the measured ones, and within 25% four times in five, though small ones can be far off."}, "notes": ["The gradients are for atoms at rest. Vzz is the tensor's principal value of largest size. A coupling is the size of eQVzz/h, for the isotope's tabulated quadrupole moment Q (Stone, IAEA, INDC(NDS)-0833, 2021). A site's number counts its element's sites in the structure's order.", "Our tests had no ²H. Where water or a CH₃, NH₃ or NH₄ group turns, a measured coupling is an average, and can be far smaller.", "The remaining notes are on the crystal's structure and ground state.", "In a crystal of molecules, the gap in r²SCAN+rVV10 was typically 35 to 45% narrower than by G₀W₀ in our tests."], "caution": "Some of these results are doubtful; see the notes after them.", "structure": {"cell": {"a": 8.284, "b": 6.473, "c": 9.412, "beta": 107.88}, "sites": [["C", "2a", -0.0076, -0.0008, 0.2245], ["C", "2a", 0.1143, 0.2138, 0.4527], ["C", "2a", 0.1562, 0.0764, 0.3369], ["C", "2a", 0.2509, 0.4103, 0.2362], ["C", "2a", 0.2762, 0.178, 0.2598], ["C", "2a", 0.3273, 0.0487, 0.8386], ["C", "2a", 0.3699, 0.5, 0.1569], ["C", "2a", 0.4155, 0.727, 0.7303], ["C", "2a", 0.4442, 0.9586, 0.7577], ["C", "2a", 0.4626, 0.1345, 0.3452], ["H", "2a", 0.017, 0.3862, 0.9764], ["H", "2a", 0.0765, 0.6277, 0.8429], ["H", "2a", 0.0455, 0.1269, 0.5152], ["H", "2a", 0.0347, 0.3432, 0.3982], ["H", "2a", 0.089, 0.4313, 0.7153], ["H", "2a", 0.0576, 0.6004, 0.1522], ["H", "2a", 0.2214, 0.9375, 0.3942], ["H", "2a", 0.1939, 0.0216, 0.7777], ["H", "2a", 0.2282, 0.2768, 0.5334], ["H", "2a", 0.2492, 0.1075, 0.1487], ["H", "2a", 0.2777, 0.4862, 0.3457], ["H", "2a", 0.284, 0.6987, 0.6625], ["H", "2a", 0.3461, 0.2153, 0.8548], ["H", "2a", 0.3521, 0.9774, 0.9488], ["H", "2a", 0.3389, 0.4305, 0.0453], ["H", "2a", 0.3465, 0.6665, 0.1412], ["H", "2a", 0.4164, 0.0337, 0.6481], ["H", "2a", 0.4326, 0.6499, 0.8379], ["H", "2a", 0.4811, 0.967, 0.3575], ["H", "2a", 0.4918, 0.1972, 0.4588], ["O", "2a", 0.0284, 0.8456, 0.1302], ["O", "2a", 0.0776, 0.4489, 0.1531]], "relaxed_in": "r²SCAN+rVV10", "starting_structure": "a measured one from the Crystallography Open Database"}, "values": {"sites": {"C1": {"Vzz_1e21_V_per_m2": 3.84, "asymmetry": 0.19}, "C2": {"Vzz_1e21_V_per_m2": 0.43, "asymmetry": 0.72}, "C3": {"Vzz_1e21_V_per_m2": 0.28, "asymmetry": 0.81}, "C4": {"Vzz_1e21_V_per_m2": 3.68, "asymmetry": 0.03}, "C5": {"Vzz_1e21_V_per_m2": -0.37, "asymmetry": 0.72}, "C6": {"Vzz_1e21_V_per_m2": 0.39, "asymmetry": 0.93}, "C7": {"Vzz_1e21_V_per_m2": 0.31, "asymmetry": 0.57}, "C8": {"Vzz_1e21_V_per_m2": -0.28, "asymmetry": 0.47}, "C9": {"Vzz_1e21_V_per_m2": -0.25, "asymmetry": 0.56}, "C10": {"Vzz_1e21_V_per_m2": -0.26, "asymmetry": 0.82}, "H1": {"Vzz_1e21_V_per_m2": 2.82, "asymmetry": 0.19, "isotope": "2H", "quadrupole_coupling_size_MHz": 0.195, "highest_NQR_line_MHz": 0.155}, "H2": {"Vzz_1e21_V_per_m2": 2.65, "asymmetry": 0.08, "isotope": "2H", "quadrupole_coupling_size_MHz": 0.183, "highest_NQR_line_MHz": 0.141}, "H3": {"Vzz_1e21_V_per_m2": 2.82, "asymmetry": 0.02, "isotope": "2H", "quadrupole_coupling_size_MHz": 0.195, "highest_NQR_line_MHz": 0.147}, "H4": {"Vzz_1e21_V_per_m2": 2.81, "asymmetry": 0.01, "isotope": "2H", "quadrupole_coupling_size_MHz": 0.194, "highest_NQR_line_MHz": 0.146}, "H5": {"Vzz_1e21_V_per_m2": 2.65, "asymmetry": 0.07, "isotope": "2H", "quadrupole_coupling_size_MHz": 0.183, "highest_NQR_line_MHz": 0.141}, "H6": {"Vzz_1e21_V_per_m2": 2.79, "asymmetry": 0.15, "isotope": "2H", "quadrupole_coupling_size_MHz": 0.193, "highest_NQR_line_MHz": 0.152}, "H7": {"Vzz_1e21_V_per_m2": 2.63, "asymmetry": 0.02, "isotope": "2H", "quadrupole_coupling_size_MHz": 0.182, "highest_NQR_line_MHz": 0.137}, "H8": {"Vzz_1e21_V_per_m2": 2.81, "asymmetry": 0.03, "isotope": "2H", "quadrupole_coupling_size_MHz": 0.194, "highest_NQR_line_MHz": 0.147}, "H9": {"Vzz_1e21_V_per_m2": 2.82, "asymmetry": 0.02, "isotope": "2H", "quadrupole_coupling_size_MHz": 0.195, "highest_NQR_line_MHz": 0.147}, "H10": {"Vzz_1e21_V_per_m2": 2.62, "asymmetry": 0.01, "isotope": "2H", "quadrupole_coupling_size_MHz": 0.181, "highest_NQR_line_MHz": 0.136}, "H11": {"Vzz_1e21_V_per_m2": 2.57, "asymmetry": 0.06, "isotope": "2H", "quadrupole_coupling_size_MHz": 0.178, "highest_NQR_line_MHz": 0.136}, "H12": {"Vzz_1e21_V_per_m2": 2.74, "asymmetry": 0.02, "isotope": "2H", "quadrupole_coupling_size_MHz": 0.189, "highest_NQR_line_MHz": 0.143}, "H13": {"Vzz_1e21_V_per_m2": 2.81, "asymmetry": 0.02, "isotope": "2H", "quadrupole_coupling_size_MHz": 0.194, "highest_NQR_line_MHz": 0.147}, "H14": {"Vzz_1e21_V_per_m2": 2.78, "asymmetry": 0.03, "isotope": "2H", "quadrupole_coupling_size_MHz": 0.192, "highest_NQR_line_MHz": 0.145}, "H15": {"Vzz_1e21_V_per_m2": 2.7, "asymmetry": 0.02, "isotope": "2H", "quadrupole_coupling_size_MHz": 0.186, "highest_NQR_line_MHz": 0.141}, "H16": {"Vzz_1e21_V_per_m2": 2.7, "asymmetry": 0.02, "isotope": "2H", "quadrupole_coupling_size_MHz": 0.186, "highest_NQR_line_MHz": 0.141}, "H17": {"Vzz_1e21_V_per_m2": 2.67, "asymmetry": 0.0, "isotope": "2H", "quadrupole_coupling_size_MHz": 0.185, "highest_NQR_line_MHz": 0.139}, "H18": {"Vzz_1e21_V_per_m2": 2.69, "asymmetry": 0.02, "isotope": "2H", "quadrupole_coupling_size_MHz": 0.186, "highest_NQR_line_MHz": 0.141}, "H19": {"Vzz_1e21_V_per_m2": 2.74, "asymmetry": 0.02, "isotope": "2H", "quadrupole_coupling_size_MHz": 0.19, "highest_NQR_line_MHz": 0.143}, "H20": {"Vzz_1e21_V_per_m2": 2.7, "asymmetry": 0.02, "isotope": "2H", "quadrupole_coupling_size_MHz": 0.187, "highest_NQR_line_MHz": 0.141}, "O1": {"Vzz_1e21_V_per_m2": -15.4, "asymmetry": 0.99, "isotope": "17O", "quadrupole_coupling_size_MHz": 9.55, "highest_NQR_line_MHz": 2.53}, "O2": {"Vzz_1e21_V_per_m2": 14.7, "asymmetry": 0.97, "Vzz_axis": "at 51° to the line to its nearest atom, an H", "isotope": "17O", "quadrupole_coupling_size_MHz": 9.12, "highest_NQR_line_MHz": 2.43}}}, "ground_state": {"method": "r²SCAN+rVV10", "program": "dft", "energy_above_hull_meV_per_atom": 76, "magnetic_order": "none"}, "notes_on_the_results": {"notes": ["By Löwdin's projections, O1's p orbital along the axis of Vzz holds 1.92 electrons, and the two across it 1.50 each on average; O2's p orbital along the axis of Vzz holds 1.35 electrons, and the two across it 1.78 each on average. These counts move charge from anions to cations, so they compare only between sites with like neighbours, and to about 0.03 electron. In our tests such counts followed large changes of a gradient, but not always those of about 10%.", "Where the asymmetry is near 1, Vzz's sign and axis say little.", "The remaining notes are on the crystal's structure and ground state.", "Its volume ends 8% smaller than in the measured structure from which it began. The calculation leaves out thermal and zero-point expansion."]}, "run_times": {"this_property": ["r²SCAN+rVV10 single point with electric field gradients (64 atoms, 90 k-points): 23 s on 16 vCPUs (Intel Xeon).", "r²SCAN+rVV10 single point (64 atoms, 90 k-points): 50 s on 16 vCPUs (Intel Xeon).", "Together these used 19 vCPU-minutes."]}}